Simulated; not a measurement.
{"formula": "C26H22Bi2Br6S4", "space_group": "P-1", "property": "band gap", "method": {"name": "HSE06, without phonons or spin–orbit coupling, but for the values that name the coupling", "program": "dft", "known_error": "In our tests on 56 compounds of Tl, Pb or Bi, HSE06 without spin–orbit coupling missed the measured gap by 0.5 eV on average, and was usually too wide."}, "notes": ["HSE06's band edges were sought on its k-mesh, at points where the ground state's bands lie at or near their edges, and where its own levels pointed to a narrower gap. So a place that symmetry doesn't fix is usually taken from those bands, and is only rough.", "The change that spin–orbit coupling makes to the gap is from HSE06 made self-consistent with it.", "In our tests on 16 gaps under 4 eV, HSE06 with the coupling was 0.2 eV narrower than measured on average, and it can be 1 eV narrower in an ionic crystal.", "Coordinates of k are in the reciprocal axes of the conventional cell."], "structure": {"cell": {"a": 6.835, "b": 9.502, "c": 13.503, "alpha": 78.51, "beta": 89.01, "gamma": 71.33}, "sites": [["C", "2i", 0.0641, 0.4582, 0.1022], ["C", "2i", 0.1005, 0.0164, 0.1581], ["C", "2i", 0.0886, 0.5894, 0.9316], ["C", "2i", 0.1082, 0.1956, 0.7976], ["C", "2i", 0.1545, 0.5495, 0.0344], ["C", "2i", 0.1714, 0.308, 0.7339], ["C", "2i", 0.2054, 0.5241, 0.3726], ["C", "2i", 0.1936, 0.1393, 0.896], ["C", "2i", 0.3051, 0.6032, 0.0692], ["C", "2i", 0.3255, 0.3556, 0.7672], ["C", "2i", 0.3441, 0.1895, 0.9302], ["C", "2i", 0.4151, 0.2965, 0.8659], ["C", "2i", 0.4324, 0.6514, 0.0994], ["Bi", "2i", 0.2332, 1.0066, 0.5958], ["H", "2i", 0.0489, 0.902, 0.8715], ["H", "2i", 0.1137, 0.4266, 0.1816], ["H", "2i", 0.1626, 0.6553, 0.8783], ["H", "2i", 0.1883, 0.9641, 0.0993], ["H", "2i", 0.144, 0.0547, 0.946], ["H", "2i", 0.1904, 0.0718, 0.1929], ["H", "2i", 0.23, 0.4028, 0.3857], ["H", "2i", 0.2449, 0.5648, 0.2963], ["H", "2i", 0.2991, 0.548, 0.4274], ["H", "2i", 0.3727, 0.4422, 0.7175], ["H", "2i", 0.4078, 0.1469, 1.0075], ["S", "2i", 0.0709, 0.8691, 0.2566], ["S", "2i", 0.0653, 0.3785, 0.6083], ["Br", "2i", 0.0054, 0.8073, 0.6082], ["Br", "2i", 0.4569, 0.8295, 0.4587], ["Br", "2i", 0.4633, 0.8251, 0.7614]], "relaxed_in": "r²SCAN+rVV10", "starting_structure": "a measured one from the Crystallography Open Database"}, "values": {"band_gap_eV": 2.74, "gap_type": "indirect, but nearly direct", "valence_top_at": "near k = (0.17, −0.21, 0.08)", "conduction_bottom_at": "zone-boundary point k = (0, 0.5, 0.5)", "least_direct_gap_eV": 2.76, "least_direct_gap_at": "zone-boundary point k = (0, 0.5, 0.5)", "band_gap_with_spin_orbit_eV": 2.05, "least_direct_gap_with_spin_orbit_eV": 2.07}, "ground_state": {"method": "r²SCAN+rVV10", "program": "dft", "energy_above_hull_meV_per_atom": 176, "band_gap_eV": 2.18, "band_gap_with_spin_orbit_eV": 1.62, "magnetic_order": "none"}, "run_times": {"this_property": ["HSE06 single point with band energies, 2 runs (60 atoms): 31 s (6 k-points, bands at 2 k-points) and 62 s (12 k-points, bands at 10 k-points) on 32 vCPUs (AMD EPYC).", "HSE06+SOC single point with band energies (60 atoms, 6 k-points, bands at 2 k-points): 3.2 min on 32 vCPUs (AMD EPYC).", "Together these used 2.5 vCPU-hours."]}}